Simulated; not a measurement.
{"material": "Fm-3m TiN(100) on Fm-3m YP(100)", "family": "joints between two conductors", "design": {"substrate": "YP", "film": "TiN", "fit": 1}, "method": "One abrupt interface between two stoichiometric slabs in vacuum, at 0 K, with the film strained to the substrate. Indices are on the axes of each space group's standard setting. Each crystal was relaxed beforehand in r²SCAN+rVV10 in VASP. The learned potential PET-MAD ranked its faces and endings, and with D3 chose the arrangement, and but for magnetic metals and some other magnets set the film's thinning and inner displacements and each slab's far face, which DFT holds as they are. r²SCAN+rVV10 in our DFT code (PAW, 480 eV, dipole correction) relaxed up to 6 Å on each side of the interface, and the same atoms of each slab alone, for up to three pairs of endings. The values are those of the pair with the highest work of separation less the cost of its two cuts, which is the potential's less what the bare slabs gain in DFT.", "check_against_measurements": {"summary": "The works were compared with published values for 30 pairs. The 6 pairs of solid elements, whose values rest on estimated surface energies, were 0.27 J/m² off (root mean square), but the 24 of a metal on a carbide, nitride or boride, mostly measured as liquid drops and then raised by 28% (the median by which the solid metals' calculated surface energies exceed their liquids' measured surface tensions), were 1.3 J/m² too high on average, and their differences hardly beat predicting none (1.15 against 1.26 J/m²). The work functions of 41 faces, nearly all of elements, were 0.31 eV off, and 0.11 eV too low on average. Works between other compounds, and the distance, are unchecked. About a fifth of the library was added after this comparison: most of its magnets, ordered alloys and semimetals, every crystal of over 24 atoms, and those with Pr, Nd or a noble gas.", "properties": {"work of separation": {"bar": "missed, with an error in a change of 1.18 J/m², against a bar of 0.45 and 1.44 for predicting no change", "least_change_taken_as_resolved": "1.45 J/m²"}, "contact potential": {"bar": "missed, with an error in a change of 0.41 eV, against a bar of 0.30 and 0.82 for predicting no change", "least_change_taken_as_resolved": "0.45 eV"}}}, "warnings": ["Nothing tests how far the two crystals would react in time, or whether this interface could be grown. Other faces, endings or oxygen contents can give very different values."], "caution": "Some of these results are doubtful; see the notes after them.", "substrate": {"formula": "YP", "space_group": "Fm-3m", "lattice_lengths_A": [5.67, 5.67, 5.67], "face": "(100)", "cells_in_the_ending": 1, "outer_planes_before_relaxing": "YP, YP at 2.8 Å", "on_the_relaxed_bare_face": "each element's outermost atom lies at a depth of 0.0 Å for P and 0.1 Å for Y", "bare_work_function_eV": 4.03}, "film": {"formula": "TiN", "space_group": "Fm-3m", "lattice_lengths_A": [4.233, 4.233, 4.233], "face": "(100)", "cells_in_the_ending": 1, "outer_planes_before_relaxing": "TiN, TiN at 2.1 Å", "on_the_relaxed_bare_face": "each element's outermost atom lies at a depth of 0.0 Å for N and 0.2 Å for Ti", "note": "The lattice lengths are the unstrained crystal's, and the bare levels the strained film's.", "bare_work_function_eV": 2.83}, "fit": "9 cells of TiN(100) on 5 of YP(100), with [01-1] along [01-3], in 80.4 Å² and 158 atoms; the film is strained by −0.2% and −0.2% in the plane and +0.3% along its normal", "values": {"work_of_separation_J_per_m2": 0.92, "shortest_distance_across_A": 2.85, "contact_potential_eV": -1.19}, "standard_errors": {}, "definitions": {"work_of_separation_J_per_m2": "The energy to part the interface into two relaxed slabs, with the film still strained.", "shortest_distance_across_A": "The shortest distance between an atom of the substrate and one of the film.", "contact_potential_eV": "The film's work function less the substrate's, on the bare faces that join."}, "search": ["the learned potential PET-MAD, with D3's dispersion, relaxed 32 placings, and has a work of separation of 0.91 J/m² for this one", "YP ends, before relaxing and in one cell of its face, in YP, YP at 2.8 Å", "TiN ends, before relaxing and in one cell of its face, in TiN, TiN at 2.1 Å"], "other_endings": [], "bonding": "shortest distance across 2.85 Å (N–Y, the film's atom first); contacts within 1.17 times their covalent radii and 0.7 Å of both atoms' shortest: N–Y 5.0 per nm² at 2.85–2.91 Å, Ti–P 5.0 per nm² at 2.87–2.90 Å, Ti–Y 11.2 per nm² at 3.24–3.48 Å", "structure": {"cell_A": [[4.009, 8.018, 0.0], [-8.018, 4.009, 0.0], [0.0, 0.0, 38.4]], "symbols": "Y P Y P Y P Y P Y P Y P Y P Y P Y P Y P Y P Y P Y P Y P Y P Y P Y P Y P Y P Y P Y P Y P Y P Y P Y P Ti N Ti N Ti N Ti N Ti N Ti N Ti N Ti N Ti N Ti N Ti N Ti N Ti N Ti N Ti N Ti N Ti N Ti N Ti N Ti N Ti N Ti N Ti N Ti N Ti N Ti N Ti N Ti N Ti N Ti N Ti N Ti N Ti N Ti N Ti N Ti N Ti N Ti N Ti N Ti N Ti N Ti N Ti N Ti N Ti N Ti N Ti N Ti N Ti N Ti N Ti N Ti N Ti N Ti N", "substrate_atoms": 50, "positions_from_the_learned_potential_A": [[-4.01, 4.01, 6.91], [-2.0, 6.02, 6.8], [-2.0, 6.02, 9.64], [-4.01, 4.01, 9.67], [-4.01, 4.01, 12.49], [-2.0, 6.01, 12.49], [-2.0, 6.03, 15.32], [-4.01, 4.01, 15.28], [-4.0, 4.0, 17.93], [-2.06, 6.02, 18.16], [-4.01, 8.02, 6.91], [-2.0, 10.03, 6.8], [-2.0, 10.02, 9.64], [-4.01, 8.02, 9.67], [-4.01, 8.02, 12.49], [-2.0, 10.02, 12.49], [-2.01, 10.0, 15.32], [-4.01, 8.02, 15.33], [-3.94, 8.08, 18.11], [-1.94, 10.01, 18.16], [-0.0, 0.0, 6.91], [-6.01, 6.02, 6.8], [-6.01, 6.02, 9.64], [-0.0, 0.0, 9.67], [0.0, 0.0, 12.49], [-6.01, 6.01, 12.49], [-6.03, 6.02, 15.32], [-4.01, 12.02, 15.33], [-0.06, 0.05, 18.09], [-6.02, 5.95, 18.16], [-0.0, 4.01, 6.91], [2.0, 6.02, 6.8], [2.0, 6.02, 9.64], [-0.0, 4.01, 9.67], [-0.0, 4.01, 12.49], [2.0, 6.01, 12.49], [2.01, 6.01, 15.32], [0.0, 4.01, 15.33], [0.07, 3.93, 18.11], [2.01, 6.01, 18.16], [-0.0, 8.02, 6.91], [-2.0, 2.01, 6.8], [-2.0, 2.01, 9.64], [-0.0, 8.02, 9.67], [-0.0, 8.02, 12.49], [-2.0, 2.0, 12.49], [-1.98, 2.0, 15.32], [0.01, 8.02, 15.33], [-0.06, 7.96, 18.09], [-1.99, 2.05, 18.16], [-0.72, 7.35, 31.42], [-2.72, 6.68, 31.6], [-2.73, 6.68, 29.42], [-0.72, 7.35, 29.44], [-0.72, 7.35, 27.34], [-2.72, 6.68, 27.31], [-2.72, 6.68, 25.18], [-0.72, 7.35, 25.21], [-0.74, 7.38, 23.06], [-2.72, 6.67, 23.06], [-2.69, 6.63, 20.99], [-0.67, 7.38, 20.87], [-3.39, 2.01, 31.42], [-1.39, 9.36, 31.6], [-1.39, 9.36, 29.42], [-3.39, 2.0, 29.44], [-3.39, 2.01, 27.34], [-1.39, 9.36, 27.31], [-1.39, 9.35, 25.18], [-3.4, 2.0, 25.23], [-3.4, 1.99, 23.11], [-1.4, 9.36, 23.05], [-1.42, 9.41, 20.97], [-3.43, 2.02, 21.0], [-2.06, 4.68, 31.42], [-4.06, 4.01, 31.6], [-4.06, 4.01, 29.42], [-2.06, 4.68, 29.44], [-2.06, 4.68, 27.34], [-4.06, 4.01, 27.31], [-4.06, 4.01, 25.2], [-2.06, 4.68, 25.23], [-2.04, 4.67, 23.11], [-4.06, 4.01, 23.13], [-4.07, 4.01, 21.21], [-2.07, 4.64, 21.01], [1.95, 6.01, 31.42], [-0.05, 5.35, 31.6], [-0.05, 5.35, 29.42], [1.95, 6.01, 29.44], [1.95, 6.02, 27.34], [-0.05, 5.35, 27.31], [-0.06, 5.35, 25.19], [1.95, 6.01, 25.25], [1.95, 6.01, 23.16], [-0.06, 5.35, 23.1], [-0.04, 5.39, 21.11], [1.95, 6.01, 21.12], [-0.72, 0.67, 31.42], [1.29, 8.02, 31.6], [1.28, 8.02, 29.42], [-0.72, 0.67, 29.44], [-0.72, 0.67, 27.34], [1.28, 8.02, 27.31], [1.28, 8.03, 25.19], [-0.72, 0.67, 25.21], [-0.69, 0.68, 23.07], [1.29, 8.02, 23.1], [1.33, 8.0, 21.12], [-0.69, 0.62, 20.87], [0.62, 3.34, 31.42], [-1.39, 2.68, 31.6], [-1.39, 2.67, 29.42], [0.62, 3.34, 29.44], [0.61, 3.34, 27.34], [-1.39, 2.67, 27.31], [-1.39, 2.67, 25.18], [0.61, 3.34, 25.21], [0.58, 3.33, 23.06], [-1.4, 2.66, 23.05], [-1.44, 2.64, 20.97], [0.58, 3.39, 20.85], [-3.39, 8.69, 31.42], [-5.4, 8.02, 31.6], [-5.4, 8.02, 29.42], [-3.39, 8.69, 29.44], [-3.39, 8.69, 27.34], [-5.4, 8.02, 27.31], [-5.4, 8.01, 25.19], [-3.39, 8.68, 25.21], [-3.38, 8.66, 23.06], [-5.41, 8.01, 23.1], [-5.45, 8.04, 21.1], [-3.44, 8.65, 20.86], [-6.07, 3.34, 31.42], [-4.06, 10.69, 31.6], [-4.06, 10.69, 29.42], [-6.06, 3.34, 29.44], [-6.07, 3.34, 27.34], [-4.06, 10.69, 27.31], [-4.06, 10.69, 25.19], [-6.07, 3.34, 25.23], [-6.09, 3.34, 23.11], [-4.06, 10.68, 23.1], [-4.09, 10.64, 21.11], [-6.06, 3.37, 21.01], [-4.73, 6.01, 31.42], [-6.73, 5.35, 31.6], [-6.73, 5.35, 29.42], [-4.73, 6.01, 29.44], [-4.73, 6.02, 27.34], [-6.73, 5.35, 27.31], [-6.74, 5.35, 25.18], [-4.73, 6.01, 25.23], [-4.73, 6.03, 23.11], [-6.73, 5.35, 23.06], [-6.68, 5.38, 20.98], [-4.7, 6.0, 21.01]], "relaxed_positions_A": [[-4.01, 4.01, 6.91], [-2.0, 6.02, 6.8], [-2.0, 6.02, 9.64], [-4.01, 4.01, 9.67], [-4.01, 4.01, 12.49], [-2.0, 6.01, 12.49], [-2.0, 6.03, 15.31], [-4.01, 4.01, 15.29], [-4.0, 4.01, 17.94], [-2.05, 6.01, 18.21], [-4.01, 8.02, 6.91], [-2.0, 10.03, 6.8], [-2.0, 10.02, 9.64], [-4.01, 8.02, 9.67], [-4.01, 8.02, 12.49], [-2.0, 10.02, 12.49], [-2.01, 10.01, 15.3], [-4.01, 8.02, 15.34], [-3.94, 8.09, 18.11], [-1.95, 10.02, 18.21], [-0.0, 0.0, 6.91], [-6.01, 6.02, 6.8], [-6.01, 6.02, 9.64], [-0.0, 0.0, 9.67], [0.0, 0.0, 12.49], [-6.01, 6.01, 12.49], [-6.03, 6.02, 15.31], [-4.01, 12.02, 15.33], [-0.06, 0.07, 18.09], [-6.01, 5.96, 18.21], [-0.0, 4.01, 6.91], [2.0, 6.02, 6.8], [2.0, 6.02, 9.64], [-0.0, 4.01, 9.67], [0.0, 4.01, 12.49], [2.0, 6.01, 12.49], [2.01, 6.01, 15.31], [0.0, 4.01, 15.34], [0.07, 3.93, 18.11], [2.01, 6.02, 18.22], [-0.0, 8.02, 6.91], [-2.0, 2.01, 6.8], [-2.0, 2.01, 9.64], [-0.0, 8.02, 9.67], [0.0, 8.02, 12.49], [-2.0, 2.0, 12.49], [-1.99, 2.0, 15.3], [0.01, 8.02, 15.33], [-0.07, 7.96, 18.09], [-2.01, 2.05, 18.21], [-0.72, 7.35, 31.4], [-2.72, 6.68, 31.58], [-2.73, 6.68, 29.39], [-0.72, 7.35, 29.41], [-0.72, 7.35, 27.31], [-2.73, 6.68, 27.28], [-2.72, 6.7, 25.18], [-0.72, 7.35, 25.2], [-0.74, 7.39, 23.09], [-2.72, 6.67, 23.05], [-2.69, 6.64, 20.97], [-0.67, 7.39, 20.87], [-3.39, 2.01, 31.4], [-1.39, 9.36, 31.58], [-1.39, 9.36, 29.39], [-3.39, 2.01, 29.41], [-3.4, 2.01, 27.31], [-1.39, 9.36, 27.28], [-1.4, 9.34, 25.18], [-3.4, 2.01, 25.22], [-3.4, 1.99, 23.12], [-1.4, 9.37, 23.05], [-1.42, 9.4, 20.96], [-3.43, 2.02, 21.02], [-2.06, 4.68, 31.4], [-4.06, 4.01, 31.58], [-4.06, 4.01, 29.39], [-2.06, 4.68, 29.41], [-2.06, 4.68, 27.31], [-4.06, 4.01, 27.28], [-4.06, 4.01, 25.19], [-2.06, 4.68, 25.22], [-2.04, 4.68, 23.12], [-4.06, 4.01, 23.1], [-4.07, 4.01, 21.19], [-2.08, 4.65, 21.02], [1.95, 6.01, 31.4], [-0.05, 5.35, 31.58], [-0.05, 5.35, 29.39], [1.95, 6.01, 29.41], [1.95, 6.02, 27.31], [-0.05, 5.35, 27.28], [-0.07, 5.34, 25.18], [1.95, 6.02, 25.23], [1.95, 6.01, 23.15], [-0.05, 5.36, 23.07], [-0.05, 5.4, 21.09], [1.95, 6.02, 21.12], [-0.72, 0.67, 31.4], [1.28, 8.02, 31.58], [1.28, 8.02, 29.39], [-0.72, 0.67, 29.41], [-0.72, 0.67, 27.31], [1.28, 8.02, 27.28], [1.28, 8.03, 25.18], [-0.72, 0.67, 25.21], [-0.69, 0.69, 23.09], [1.29, 8.02, 23.07], [1.33, 8.01, 21.09], [-0.68, 0.62, 20.87], [0.62, 3.34, 31.4], [-1.39, 2.68, 31.58], [-1.39, 2.67, 29.39], [0.62, 3.34, 29.41], [0.61, 3.34, 27.31], [-1.39, 2.67, 27.28], [-1.38, 2.66, 25.18], [0.61, 3.35, 25.2], [0.58, 3.33, 23.09], [-1.4, 2.67, 23.05], [-1.43, 2.64, 20.96], [0.57, 3.39, 20.86], [-3.39, 8.69, 31.4], [-5.4, 8.02, 31.58], [-5.4, 8.02, 29.39], [-3.39, 8.69, 29.41], [-3.4, 8.69, 27.31], [-5.4, 8.02, 27.28], [-5.4, 8.01, 25.18], [-3.4, 8.69, 25.2], [-3.38, 8.66, 23.09], [-5.41, 8.02, 23.07], [-5.45, 8.03, 21.08], [-3.44, 8.65, 20.86], [-6.07, 3.34, 31.4], [-4.06, 10.69, 31.58], [-4.06, 10.69, 29.39], [-6.07, 3.34, 29.41], [-6.07, 3.34, 27.31], [-4.06, 10.69, 27.28], [-4.05, 10.7, 25.18], [-6.06, 3.35, 25.22], [-6.09, 3.34, 23.12], [-4.07, 10.68, 23.07], [-4.08, 10.64, 21.09], [-6.06, 3.37, 21.02], [-4.73, 6.01, 31.4], [-6.73, 5.35, 31.58], [-6.74, 5.35, 29.39], [-4.73, 6.01, 29.41], [-4.73, 6.02, 27.31], [-6.73, 5.35, 27.28], [-6.75, 5.36, 25.18], [-4.73, 6.01, 25.22], [-4.73, 6.04, 23.12], [-6.73, 5.35, 23.05], [-6.69, 5.38, 20.97], [-4.7, 6.0, 21.03]], "largest_force_eV_per_A": 0.068}, "notes_on_the_results": {"warnings": ["YP has few states at its Fermi level, which its faces, strain or doping can therefore move, and it's calculated without spin–orbit coupling."]}, "run_times": ["structure search with the learned potential PET-MAD and D3 (158 atoms): 141 s on 16 vCPUs (AMD EPYC).", "r²SCAN+rVV10 relaxation of a slab in our DFT code, 3 runs (50 to 158 atoms): 19 to 390 s each on 16 vCPUs (AMD EPYC, Intel Xeon).", "r²SCAN+rVV10 single point of a slab in our DFT code (158 atoms): 384 s on 60 vCPUs (Intel Xeon).", "r²SCAN+rVV10 single point of a slab in our DFT code, 2 runs (50 to 108 atoms): 35 to 300 s each on 16 vCPUs (AMD EPYC)."]}